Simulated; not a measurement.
{"formula": "Mg2Pb", "space_group": "Fm-3m", "property": "the elastic constants, and the bulk, shear and Young's moduli, in a hybrid", "method": {"name": "small strains in a hybrid, starting from the crystal as relaxed in HSEsol", "program": "dft", "run_in": "HSEsol", "as_run": ["The DFT code strained the relaxed crystal in HSEsol. Its stresses aren't corrected for its coarse k-mesh, since r²SCAN's gap is so narrow that a strain may close it."], "in_general": "The crystal is strained slightly along each independent direction, in the hybrid that relaxed it and its own magnetic order. Each cell's atoms are relaxed on a coarse k-mesh, and r²SCAN's change of stress on a fine one corrects for that, except in a magnetic or correlated insulator, or where a strain nearly closes r²SCAN's gap. The moduli are Hill's means at 0 K. The DFT code relaxes the crystal and each strained cell's atoms, and gives the stresses. Our own scripts combine them and fit the constants."}, "caution": "Some of these results are doubtful; see the notes after them.", "structure": {"cell": {"a": 6.782}, "sites": [["Mg", "8c", 0.25, 0.25, 0.25], ["Pb", "4a", 0, 0, 0]], "relaxed_in": "HSEsol", "starting_structure": "a measured one from the Crystallography Open Database"}, "values": {"bulk_modulus_in_GPa": 44, "shear_modulus_in_GPa": 32, "Young's_modulus_in_GPa": 78}, "notes_on_the_results": {"notes": ["The DFT code strained the relaxed crystal in HSEsol. Its stresses aren't corrected for its coarse k-mesh, since r²SCAN's gap is so narrow that a strain may close it.", "Elastic constants in GPa (atoms relaxed under strains of about 1%): C₁₁ = 82.3, C₁₂ = 25.5, C₄₄ = 35.4.", "A polycrystal, by Hill's mean: bulk modulus 44.4 GPa, shear modulus 32.4 GPa, Young's modulus 78.2 GPa, Poisson's ratio 0.21."]}, "run_times": {"this_calculation": ["r²SCAN relaxation in a fixed cell for the elastic constants (3 atoms, 16×16×16 k-mesh, 1 step): 4 s on 4 vCPUs (AMD EPYC).", "r²SCAN relaxation in a fixed cell for the elastic constants, 2 runs (3 atoms, 16×16×16 k-mesh, 3 steps): 11 to 12 s each on 16 vCPUs (AMD EPYC).", "HSEsol relaxation in a fixed cell for the elastic constants, 3 runs (3 atoms, 5×5×5 k-mesh): from 9 s (1 step) to 30 s (4 steps) on 16 vCPUs (AMD EPYC), summing to 56 s.", "Together these used 21 vCPU-minutes."]}}